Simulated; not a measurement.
{"formula": "BaCaFe4O8", "space_group": "P-31m", "property": "refractive index and optical absorption", "method": {"name": "r²SCAN+U by independent particles, moved to HSE06's gap, without excitons, local fields, phonons or spin–orbit coupling", "program": "dft", "known_error": "We have no test on magnets, and in our tests on 54 other crystals with direct gaps over 1.2 eV, it missed the refractive index measured below the gap by 3% on average."}, "notes": ["In a magnet one shift for all transitions is crude, and those within an ion's own shell, which colour many such crystals, are missing.", "The onsets share the error of HSE06's gap. In our tests on 44 magnetic insulators of 3d metals, HSE06 missed the measured gap, mostly an edge of absorption, by 0.7 eV on average, and was usually too wide.", "The remaining notes are on the crystal's structure and ground state.", "In our tests on oxides, the gap in r²SCAN with a U missed measured ones by 0.5 eV on average, and was about as often too wide as too narrow.", "r²SCAN+U can choose the wrong magnetic order, or give one to a crystal that really has none."], "values": {"refractive_index_at_long_wavelengths": 1.99, "electronic_permittivity": 3.94, "refractive_index_at_589_nm": 2.05, "refractive_index_at_589_nm_by_polarisation": {"across c": 2.04, "along c": 2.07}, "birefringence_at_long_wavelengths": 0.028, "birefringence_at_589_nm": 0.036, "abbe_number": 22, "onset_of_direct_absorption_at_1_per_μm_eV": 4.76, "onset_above_band_gap_eV": 0.02, "onset_of_direct_absorption_at_10_per_μm_eV": 4.84, "direct_absorption_at_589_nm_per_μm": 0, "efficiency_of_an_ideal_solar_cell_0.5_μm_thick_by_direct_absorption_percent": 0.0}, "structure": {"cell": {"a": 5.421, "c": 7.695}, "sites": [["Ba", "1a", 0, 0, 0], ["Ca", "1b", 0, 0, 0.5], ["Fe", "4h", "1/3", "2/3", 0.2403], ["O", "2c", "1/3", "2/3", 0], ["O", "6k", 0.3319, 0, 0.3031]], "relaxed_in": "r²SCAN+U (U = 2.5 eV on Fe)", "starting_structure": "a measured one from the Crystallography Open Database"}, "ground_state": {"method": "r²SCAN+U", "program": "dft", "energy_above_hull_meV_per_atom": 0, "magnetic_order": "antiferromagnetic"}, "notes_on_the_results": {"notes": ["Every transition is moved up by 1.09 eV, which makes the least direct gap 4.74 eV, as in HSE06. That is also its band gap.", "The transition across r²SCAN+U's least direct gap, at M, is weak: its Kane energy 2|p|²/m is 0.10 eV, as a mean over polarisations (0.12 across c and 0.06 along c). The first transition at that point whose mean Kane energy is 1 eV or more lies 1.10 eV higher. But absorption is strong just above that gap, so the transition across the least direct gap doesn't describe the edge.", "The polarisations' onsets lie close together: their spread, from where one reaches 1 per μm to where all do, is 0.02 eV.", "Up to 12 eV, the mean ε₂, smoothed, has peaks of 7.0 at 5.5 eV, 3.9 at 6.7 eV, 3.0 at 8.3 eV and 3.0 at 9.4 eV."]}, "run_times": {"this_property": ["HSE06 single point (14 atoms, 24 k-points, spin-polarised): 37 s on 16 vCPUs (AMD EPYC).", "r²SCAN+U single point with independent-particle optics, 2 runs (14 atoms, 245 k-points, spin-polarised): 12 s (1 k-point for the optics, 55 empty bands) and 6.0 min (73 empty bands) on 16 vCPUs (AMD EPYC).", "Together these used 1.8 vCPU-hours."]}}